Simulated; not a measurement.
{"formula": "HfZrTiNi3PdAs4", "space_group": "Pm", "property": "plasma frequency and Fermi velocity", "method": {"name": "r²SCAN", "program": "The DFT code and BoltzTraP2 26.3.1", "known_error": "In our tests on 28 metals, its plasma frequencies missed the measured ones by 13% in the median and were mostly too high, most of all in the magnets Fe and FeSn, at 1.7 and 2.6 times the measured."}, "notes": ["BoltzTraP2 interpolated the bands from 2352 irreducible k-points. The sums over the Fermi surface are at 300 K, without spin–orbit coupling. The plasma frequency is Drude's, unscreened. All electrons are taken to have one mean free path λ, which isn't calculated. Correlations that make electrons heavier are left out."], "caution": "Some of these results are doubtful; see the notes after them.", "structure": {"cell": {"a": 6.336, "b": 3.768, "c": 7.364, "beta": 91.03}, "sites": [["Hf", "1a", 0, 0, 0], ["Zr", "1b", 0.0694, 0.5, 0.373], ["Ti", "1b", 0.5695, 0.5, 0.5004], ["Ni", "1a", 0.3957, 0, 0.2437], ["Ni", "1a", 0.8916, 0, 0.6276], ["Ni", "1b", 0.6864, 0.5, 0.1225], ["Pd", "1b", 0.1663, 0.5, 0.7515], ["As", "1a", 0.3051, 0, 0.5598], ["As", "1a", 0.7654, 0, 0.3136], ["As", "1b", 0.3127, 0.5, 0.0676], ["As", "1b", 0.7556, 0.5, 0.804]], "relaxed_in": "r²SCAN", "starting_structure": "a calculated one from the Open Quantum Materials Database"}, "values": {"plasma_frequency_eV": 0.91, "rms_fermi_velocity_1e5_m_per_s": 2.03, "resistivity_times_mean_free_path_1e-16_ohm_m2": 133, "lowest_plasma_frequency_eV": 0.71, "highest_plasma_frequency_eV": 1.1, "resistivity_times_mean_free_path_along_best_axis_1e-16_ohm_m2": 97.6, "resistivity_times_mean_free_path_along_worst_axis_1e-16_ohm_m2": 203}, "ground_state": {"method": "r²SCAN", "program": "dft", "energy_above_hull_meV_per_atom": 32, "magnetic_order": "none"}, "notes_on_the_results": {"notes": ["The plasma frequency is 1.10 eV along b, 0.88 at 17° from [101] and 0.71 at 8° from [10−1], with a root mean square of 0.91. On their own k-mesh, these sums have 0.12 states per eV and atom at the Fermi level.", "The resistivity times λ is 97.6 × 10⁻¹⁶ Ω m² along b, 136 at 19° from [101] and 203 at 10° from [10−1], with a harmonic mean of 133.", "In this method it has few carriers, whose number rests on a slight overlap of the bands, so these figures are only rough."]}, "run_times": {"this_property": ["r²SCAN single point with band energies, 8 runs (11 atoms, 252 k-points): from 22 s (bands at 320 k-points) to 97 s (bands at 1,176 k-points) on 16 vCPUs, summing to 6.8 min.", "BoltzTraP2, band interpolation and Boltzmann transport, 4 runs (11 atoms, 5 bands): from 3 s (124 irreducible k-points) to 25 s (2,352 irreducible k-points) on 4 vCPUs (Intel Xeon), summing to 38 s.", "Together these used 1.9 vCPU-hours."]}}